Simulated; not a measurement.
{"material": "amorphous SiO₂/largely crystalline HfO₂ with an oxide layer of 50% La and 50% Mo", "family": "dipole layers between amorphous silica and largely crystalline hafnia", "design": {"dopant": "La", "codopant": "Mo", "share": 50}, "added_cations_1e14_per_cm2": {"La": 3.63, "Mo": 3.63}, "method": "Learned potentials made this structure. NEP89 quenched the two films, and PET-MAD relaxed them, and then, with every mass set to 25 u, melted the middle of the stack at 5000 K, held it at 3200 K for 4.5 ps, cooled it to 1400 K in 9 ps and then to 100 K, and relaxed it. r²SCAN at 500 eV (PAW, Γ point, dipole correction) then relaxed it for up to 12 steps, towards 0.12 eV/Å. Atoms tagged 0 stayed where the potentials put them, and those tagged 2 moved as one body. The undoped stacks' and crystalline oxides' values were calculated beforehand in the DFT code, with the same PAW files. A threshold shift is the vacuum step of a blank, which is the same stack with a layer of HfO₂, less this stack's.", "check_against_measurements": "This method missed its check: for six elements, differences between mean shifts were 0.32 V off, where 0.25 was allowed and predicting no change gives 0.44. That supports a large change's direction, and not its size. The other quantities are unchecked. No measured shift was compared for Mo.", "limits": "There is no silicon channel, gate metal or fixed charge, and the layer was put at the interface by hand. The potentials have no explicit long-range electrostatics. PET-MAD's energies favour large dipoles more than r²SCAN's do, so it probably exaggerates differences between layers. The slab's free faces can set its gap. The melt's height is fixed by an assumed volume for each oxide, which the added thickness mostly repeats.", "note": "This is one small glass. Its step scatters from glass to glass by 0.6 to 1.2 V, depending on the layer, so only the mean of many is a prediction. A state's shares are as the DFT code divides it among the atoms, and another division would give other shares.", "zero_of_the_shifts": "The blank only adds HfO₂ to HfO₂, which should shift nothing, yet its vacuum step lies 0.26 ± 0.05 V from that of the stack with no layer, for an unknown cause. So the zero of these shifts is unsure by about that much, and those from the blank were mostly more negative than the measured ones.", "threshold_shift_of_all_cells_V": {"mean": -0.446, "standard_error": 0.066, "cells": 127, "mean_from_the_stack_with_no_layer": -0.179}, "r2SCAN": {"vacuum_step_hafnia_less_silica_eV": -1.385, "slab_gap_eV": 2.444, "highest_filled_state_shares": {"Si": 0.0, "O": 0.95, "Hf": 0.05, "La": 0.0, "Mo": 0.0}, "lowest_empty_state_shares": {"Si": 0.01, "O": 0.41, "Hf": 0.01, "La": 0.01, "Mo": 0.56}, "threshold_shift_V": 0.012, "largest_force_left_eV_per_angstrom": 0.347, "dopants": {"La": {"effective_coordination_number": 5.18, "oxygen_bond_angstrom": 2.404, "share_of_its_oxygens_on_Si": 0.32, "share_of_its_oxygens_on_Hf": 0.64}, "Mo": {"effective_coordination_number": 3.93, "oxygen_bond_angstrom": 1.775, "share_of_its_oxygens_on_Si": 0.12, "share_of_its_oxygens_on_Hf": 0.56}}, "Si_O_Si_bridges": 41, "oxygens_on_one_Si": 14, "O_O_bonds": 0}, "structure_from_the_learned_potentials": {"cell_angstrom": [10.5, 10.5, 30.0], "elements": "Si Si Si O Si O Si O O O O Si Si Si Si O O Si O Si Si O O Si O Si O O Si O O Si O Si O Si Si O Si Si Si O O O O O O O O Si O O O O Si O O O O O O O O O O O O O O O O O O Hf Hf O O O O O O O O O Hf O O O O O O O O Hf O O O Hf O Hf O O Hf O Hf Hf Hf O O O Hf O O Hf Hf O O Hf O O Hf Hf O O O Hf Hf O O Hf Hf O Hf O O O O Hf Hf O O Hf O O O O La O O La La O O O O O O La Mo Mo O Mo Mo O O O O O O O", "tags": "10111100011101110101110110100110100001000111000001010100100100000101011121111211211122212221211122121122112222222211222211212111121121211212122111111111111111111111111111", "positions_angstrom": [[0.521, 8.073, 13.917], [4.583, 10.281, 6.105], [4.536, 6.164, 10.443], [0.666, 1.243, 10.776], [8.419, 7.684, 14.738], [8.04, 3.973, 10.178], [7.96, 3.932, 8.49], [3.571, 0.845, 5.347], [2.392, 4.998, 7.609], [2.634, 1.545, 12.503], [5.746, 6.888, 9.639], [5.172, 5.374, 13.094], [2.43, 1.911, 5.864], [2.209, 1.603, 10.938], [4.401, 3.114, 10.34], [3.045, 0.684, 9.871], [4.439, 0.126, 7.708], [9.191, 7.037, 12.01], [9.932, 1.533, 7.363], [7.986, 4.185, 11.81], [10.047, 0.063, 10.589], [0.206, 7.487, 12.437], [4.771, 2.489, 8.885], [10.478, 4.803, 19.721], [4.923, 4.596, 10.344], [3.667, 1.329, 8.509], [3.148, 6.438, 9.705], [2.744, 3.464, 5.435], [8.448, 7.494, 6.661], [7.002, 6.862, 19.158], [7.652, 6.544, 15.586], [3.612, 7.319, 6.392], [0.389, 9.603, 14.207], [7.721, 10.218, 5.923], [0.664, 5.128, 5.743], [2.115, 6.365, 8.44], [6.062, 6.389, 8.13], [8.571, 3.028, 12.788], [2.249, 4.91, 5.984], [8.604, 1.15, 8.217], [9.87, 1.815, 5.759], [2.757, 3.104, 10.517], [0.154, 9.277, 9.766], [8.979, 7.391, 10.467], [9.361, 3.34, 5.422], [0.924, 1.578, 5.294], [7.606, 2.42, 8.032], [9.434, 7.773, 7.939], [8.337, 8.736, 5.621], [10.119, 7.792, 9.364], [4.711, 6.505, 7.27], [5.105, 2.173, 11.481], [7.852, 10.403, 7.536], [9.981, 7.158, 14.874], [9.651, 4.77, 6.165], [9.295, 4.494, 7.738], [0.722, 6.613, 9.224], [6.132, 10.405, 5.578], [3.072, 6.178, 5.335], [6.595, 4.774, 12.498], [4.128, 8.732, 5.805], [7.008, 7.414, 7.355], [8.808, 6.131, 5.831], [6.715, 4.896, 8.12], [2.352, 7.602, 7.401], [8.145, 7.66, 13.116], [8.712, 0.802, 5.18], [8.139, 9.145, 15.319], [2.51, 1.845, 7.491], [8.897, 0.812, 9.731], [4.565, 6.459, 12.025], [9.063, 5.419, 12.176], [8.658, 1.643, 24.747], [2.624, 3.024, 13.937], [8.142, 0.081, 20.613], [9.409, 3.701, 19.124], [4.116, 8.25, 16.044], [8.628, 3.394, 22.792], [6.288, 8.617, 17.177], [1.047, 2.098, 17.696], [0.974, 8.629, 24.82], [4.566, 8.798, 21.162], [7.205, 8.685, 20.992], [9.783, 5.186, 21.153], [4.783, 5.132, 23.277], [8.662, 8.636, 24.756], [8.626, 10.383, 22.8], [0.281, 6.272, 19.128], [5.903, 3.385, 22.98], [3.413, 1.636, 24.759], [8.631, 6.894, 22.791], [7.122, 1.642, 21.084], [0.658, 6.888, 22.991], [0.422, 8.431, 19.268], [0.773, 1.884, 14.824], [2.003, 8.225, 20.514], [3.414, 8.627, 24.747], [7.372, 6.885, 24.373], [7.164, 0.942, 16.584], [10.038, 5.14, 23.278], [6.826, 3.485, 19.063], [1.314, 3.943, 19.952], [7.367, 3.389, 24.373], [3.379, 6.865, 22.799], [8.333, 7.077, 20.713], [2.974, 9.998, 20.533], [10.038, 8.635, 23.29], [3.373, 10.388, 22.802], [3.374, 3.376, 22.793], [3.412, 5.123, 24.753], [10.039, 1.637, 23.285], [0.972, 1.638, 24.815], [0.969, 5.138, 24.811], [7.37, 10.387, 24.381], [7.941, 2.433, 17.695], [5.265, 6.208, 14.485], [0.651, 3.387, 22.994], [2.123, 10.383, 24.39], [6.223, 8.633, 24.804], [0.652, 10.385, 23.007], [5.825, 5.25, 19.534], [5.65, 8.533, 19.492], [6.218, 5.136, 24.802], [4.703, 5.126, 21.143], [8.659, 5.144, 24.744], [8.116, 3.354, 20.795], [8.064, 9.775, 17.397], [4.408, 9.897, 12.444], [8.865, 3.215, 16.21], [2.122, 6.879, 24.384], [5.818, 6.837, 16.259], [9.84, 8.518, 21.054], [4.782, 1.637, 23.283], [7.303, 5.192, 20.978], [6.22, 1.642, 24.806], [9.807, 1.681, 21.11], [5.093, 2.396, 17.275], [4.79, 8.631, 23.28], [0.842, 1.859, 19.775], [5.898, 10.386, 22.996], [4.495, 6.829, 18.993], [2.122, 3.383, 24.381], [5.904, 6.882, 22.982], [1.074, 10.321, 19.298], [3.066, 5.808, 16.597], [5.614, 5.045, 17.151], [8.964, 0.625, 13.871], [2.497, 1.448, 20.661], [9.045, 8.516, 18.594], [4.832, 0.096, 16.703], [2.758, 6.058, 20.561], [4.207, 1.376, 14.536], [2.399, 10.498, 16.358], [4.151, 4.138, 13.361], [6.808, 10.191, 19.04], [2.906, 3.321, 16.001], [3.67, 4.124, 18.784], [9.682, 4.437, 14.496], [2.565, 7.397, 16.161], [4.153, 3.85, 17.158], [4.087, 9.871, 18.857], [0.941, 0.949, 16.344], [4.934, 0.927, 12.911], [9.95, 0.043, 16.567], [1.947, 7.405, 14.456], [1.472, 8.032, 17.357], [9.384, 10.167, 11.971], [1.22, 4.297, 13.763], [6.596, 0.671, 13.394], [8.887, 0.986, 18.759]]}, "structure_after_r2SCAN": {"cell_angstrom": [10.5, 10.5, 30.0], "elements": "Si Si Si O Si O Si O O O O Si Si Si Si O O Si O Si Si O O Si O Si O O Si O O Si O Si O Si Si O Si Si Si O O O O O O O O Si O O O O Si O O O O O O O O O O O O O O O O O O Hf Hf O O O O O O O O O Hf O O O O O O O O Hf O O O Hf O Hf O O Hf O Hf Hf Hf O O O Hf O O Hf Hf O O Hf O O Hf Hf O O O Hf Hf O O Hf Hf O Hf O O O O Hf Hf O O Hf O O O O La O O La La O O O O O O La Mo Mo O Mo Mo O O O O O O O", "tags": "10111100011101110101110110100110100001000111000001010100100100000101011121111211211122212221211122121122112222222211222211212111121121211212122111111111111111111111111111", "positions_angstrom": [[0.802, 8.004, 13.82], [4.583, 10.281, 6.105], [4.559, 6.132, 10.461], [0.725, 1.221, 10.88], [8.64, 7.526, 14.69], [8.131, 3.932, 10.139], [7.96, 3.932, 8.49], [3.571, 0.845, 5.347], [2.392, 4.998, 7.609], [2.835, 1.422, 12.493], [5.747, 6.877, 9.64], [5.378, 5.299, 13.06], [2.43, 1.911, 5.864], [2.281, 1.552, 10.974], [4.462, 3.082, 10.362], [3.053, 0.656, 9.853], [4.439, 0.126, 7.708], [9.364, 6.96, 11.954], [9.932, 1.533, 7.363], [8.159, 4.141, 11.751], [10.072, 0.08, 10.626], [0.37, 7.482, 12.345], [4.771, 2.489, 8.885], [10.891, 4.331, 19.434], [4.971, 4.568, 10.36], [3.667, 1.329, 8.509], [3.162, 6.392, 9.715], [2.744, 3.464, 5.435], [8.448, 7.494, 6.661], [7.644, 6.335, 18.93], [8.019, 6.337, 15.589], [3.612, 7.319, 6.392], [0.762, 9.547, 14.148], [7.721, 10.218, 5.923], [0.664, 5.128, 5.743], [2.115, 6.365, 8.44], [6.062, 6.389, 8.13], [8.727, 2.99, 12.742], [2.249, 4.91, 5.984], [8.604, 1.15, 8.217], [9.87, 1.815, 5.759], [2.823, 3.065, 10.6], [0.164, 9.306, 9.764], [9.023, 7.397, 10.46], [9.361, 3.34, 5.422], [0.924, 1.578, 5.294], [7.606, 2.42, 8.032], [9.434, 7.773, 7.939], [8.337, 8.736, 5.621], [10.139, 7.824, 9.35], [4.711, 6.505, 7.27], [5.229, 2.097, 11.427], [7.852, 10.403, 7.536], [10.254, 7.143, 14.792], [9.651, 4.77, 6.165], [9.295, 4.494, 7.738], [0.736, 6.639, 9.228], [6.132, 10.405, 5.578], [3.072, 6.178, 5.335], [6.787, 4.748, 12.402], [4.128, 8.732, 5.805], [7.008, 7.414, 7.355], [8.808, 6.131, 5.831], [6.715, 4.896, 8.12], [2.352, 7.602, 7.401], [8.314, 7.452, 13.095], [8.712, 0.802, 5.18], [8.352, 9.007, 15.192], [2.51, 1.845, 7.491], [8.95, 0.84, 9.734], [4.673, 6.399, 12.052], [9.308, 5.33, 12.053], [9.245, 1.1, 24.541], [2.821, 2.954, 13.909], [8.759, -0.487, 20.403], [9.814, 3.29, 18.81], [4.65, 7.958, 15.893], [9.215, 2.85, 22.587], [6.769, 8.282, 17.135], [1.761, 1.226, 17.415], [1.56, 8.086, 24.615], [5.107, 8.224, 20.941], [7.808, 8.128, 20.772], [10.403, 4.533, 20.977], [5.37, 4.588, 23.071], [9.249, 8.092, 24.551], [9.212, 9.839, 22.595], [0.326, 5.88, 18.963], [6.489, 2.841, 22.775], [3.999, 1.092, 24.553], [9.218, 6.35, 22.585], [7.738, 1.081, 20.98], [1.245, 6.344, 22.786], [0.911, 7.97, 19.09], [1.287, 1.581, 14.73], [2.598, 7.612, 20.15], [4.001, 8.083, 24.541], [7.959, 6.341, 24.167], [7.448, 0.69, 16.518], [10.625, 4.596, 23.072], [7.261, 2.952, 18.876], [1.784, 3.535, 19.471], [7.954, 2.845, 24.167], [3.966, 6.321, 22.593], [8.938, 6.498, 20.498], [3.527, 9.455, 20.332], [10.625, 8.091, 23.084], [3.96, 9.845, 22.596], [3.96, 2.832, 22.587], [3.999, 4.579, 24.547], [10.626, 1.093, 23.079], [1.558, 1.094, 24.609], [1.556, 4.594, 24.605], [7.957, 9.843, 24.175], [8.464, 2.119, 17.488], [5.641, 6.023, 14.471], [1.237, 2.843, 22.789], [2.71, 9.839, 24.184], [6.81, 8.089, 24.599], [1.238, 9.841, 22.801], [6.403, 4.757, 19.3], [6.263, 8.078, 19.279], [6.804, 4.592, 24.596], [5.282, 4.744, 20.914], [9.246, 4.6, 24.538], [8.671, 2.76, 20.61], [8.452, 9.517, 17.269], [4.612, 9.801, 12.378], [9.218, 2.764, 15.802], [2.709, 6.335, 24.178], [6.112, 6.472, 16.349], [10.427, 7.972, 20.916], [5.368, 1.093, 23.077], [7.891, 4.641, 20.749], [6.806, 1.098, 24.6], [10.436, 1.214, 20.861], [5.017, 1.865, 17.415], [5.377, 8.087, 23.074], [1.499, 1.357, 19.505], [6.484, 9.842, 22.79], [5.262, 6.404, 18.411], [2.709, 2.839, 24.176], [6.491, 6.338, 22.776], [1.574, 9.819, 19.312], [3.494, 5.699, 16.316], [6.095, 4.378, 16.78], [9.035, 0.701, 13.923], [3.156, 0.976, 20.372], [9.544, 8.437, 18.542], [5.19, -0.29, 16.52], [3.223, 5.462, 20.47], [4.391, 1.265, 14.509], [2.796, 9.66, 15.917], [4.365, 4.051, 13.325], [7.272, 9.828, 18.985], [3.136, 3.247, 15.941], [4.178, 4.039, 18.657], [9.81, 4.444, 14.432], [2.981, 7.298, 15.938], [4.5, 3.466, 17.05], [4.59, 9.366, 18.677], [1.387, 0.279, 15.918], [5.075, 0.846, 12.853], [10.224, -0.17, 16.333], [2.246, 7.317, 14.265], [1.799, 7.616, 17.202], [9.43, 10.174, 12.017], [1.364, 4.163, 13.768], [6.745, 0.634, 13.361], [9.32, 0.672, 18.559]]}, "run_times": ["melt and quench of 2 cells with the learned potential PET-MAD, 64 runs (170 atoms): 2,538 to 6,444 s each on 4 vCPUs (AMD EPYC, Intel Xeon).", "r²SCAN relaxation, 128 runs (170 atoms): 143 to 1,009 s each on 16 vCPUs (AMD EPYC, Intel Xeon).", "HSE06 single point, 4 runs (170 atoms): 505 to 1,265 s each on 16 vCPUs (AMD EPYC, Intel Xeon)."]}